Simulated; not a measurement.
{"formula": "SrPdCuSb2", "space_group": "P4/nmm", "property": "optical response and colour of a metal", "method": {"name": "r²SCAN", "program": "dft", "known_error": "In our tests on 21 metals, its reflectance near 633 nm missed the measured one by 4 percentage points in the median, but by 19 to 28 in copper, TiN and AuAl₂, and in an earlier test by 38 in VN."}, "notes": ["The spectrum is that of independent particles, without local fields or spin–orbit coupling. The free electrons' damping isn't calculated, but taken as 0.1 eV. The transitions between bands are smeared by 0.1 eV, and their lifetimes, which would smooth peaks and dips, are left out.", "A reflectance is a flat surface's at normal incidence, and the colour is that of its mirror reflection in daylight. They and ε are means over polarisations. The film is free-standing and has that mean ε, and the sunlight is AM1.5G. The sphere is far smaller than the wavelength, and a value for a range is a mean over photon energy. The dip is the lowest clear local minimum from 390 to 750 nm, and its place is only rough.", "r²SCAN puts the filled d bands of Cu too high, so any transitions from them begin too low, in a true metal by some tenths of an eV.", "The lowest plasmon is taken as the first energy at which ε₁ rises through zero with an ε₂ under 2, or under 5 if that zero is sharp. The strongest peak of energy loss can lie far higher. Over 8 eV ε₁ often grazes zero, so the plasmon can be many eV wide, and another zero could have counted. Its energy hasn't been tested against measurement."], "structure": {"origin_choice": 2, "cell": {"a": 4.687, "c": 10.438}, "sites": [["Sr", "2c", 0.25, 0.25, 0.241], ["Pd", "2a", 0.75, 0.25, 0], ["Cu", "2c", 0.25, 0.25, 0.6253], ["Sb", "2b", 0.75, 0.25, 0.5], ["Sb", "2c", 0.25, 0.25, 0.8712]], "relaxed_in": "r²SCAN", "starting_structure": "a calculated one from the Open Quantum Materials Database"}, "values": {"unscreened_plasma_energy_of_free_electrons_eV": 4.1, "least_unscreened_plasma_energy_over_polarisations_eV": 3.43, "polarisation_of_plasmon_and_onset": "across c", "lowest_plasmon_eV": 13.3, "interband_onset_eV": null, "reflectance_percent": {"450 nm": 32, "550 nm": 35, "633 nm": 56, "650 nm": 57}, "permittivity_at_633_nm": {"ε1": -4.9, "ε2": 7.1}, "dip_in_reflectance": {"wavelength_nm": 500, "reflectance_percent": 29}, "interband_ε2": {"0.5 eV": 90, "0.75 eV": 55, "1 eV": 29, "1.25 eV": 14, "1.5 eV": 8.0, "2 eV": 6.4, "3 eV": 12, "5 eV": 7.0}, "plasmonic_quality_−ε1/ε2_at_633_nm": 0.69, "colour_CIELAB": {"L*": 69, "a*": 17, "b*": 8, "C*": 19}, "sunlight_absorbed_by_an_opaque_piece_percent": 40, "daylight_through_a_10_nm_film_percent": 56, "width_of_hyperbolic_range_eV": 0.0, "absorption_of_a_small_sphere_in_water_um2_per_um3": {"400 to 700 nm": 24, "700 to 1350 nm": 7.2}, "mean_interband_ε2_from_800_to_2500_nm": 34}, "ground_state": {"method": "r²SCAN", "program": "dft", "energy_above_hull_meV_per_atom": 31, "magnetic_order": "none"}, "notes_on_the_results": {"notes": ["The free electrons' plasma energy is 4.10 eV (4.4 across c and 3.4 along c). The plasmon is given for light polarised across c, where the crystal conducts best. That polarisation's ε₁ first rises through zero at 2.40 eV, but with an ε₂ of 5.9 that is too damped to count as a plasmon. The lowest zero that is sharp, or has little loss, is the plasmon at 13.30 eV.", "Up to 8 eV, the mean ε₂ of the transitions between bands has a local peak of 12 at 3.2 eV. For light polarised across c, the ε₂ of the transitions between bands is already over 1 at 0.3 eV, the lowest energy that is looked at, so no onset is given. A clear window, in which it stays under 1 just above the plasmon, is looked for only where the plasmon lies under 5 eV.", "At 633 nm, by axis, ε is −7.1 + 6.8i across c and −0.53 + 7.6i along c. Depending on the polarisation, it reflects 64% across c and 39% along c, a contrast of 25 points.", "Between 0.5 and 5 eV, a small sphere of it in water absorbs with its most prominent peak at 2.14 eV, where its cross-section for each volume is 37 μm² per μm³ and ε is −3.6 + 5.5i for the polarisation that absorbs most. By 5 eV that cross-section has risen further, to 68. The sphere's plasmon needs ε₁ near −3.5 and a small ε₂.", "From 3.22 eV to 4.39 eV, ε₁ is negative for one polarisation and positive for another, and that is the widest of several such stretches. But to count as hyperbolic it has to be larger in size than ε₂ in both, and no such range is 0.05 eV wide. Within that stretch it comes nearest at 3.45 eV, where ε is −2.5 + 11i across c and 2.5 + 11i along c."]}, "run_times": {"this_property": ["r²SCAN single point with independent-particle optics (10 atoms, 294 k-points, 147-point k-mesh for the optics, 163 bands, k·p interpolation between the k-points): 2.1 min on 4 vCPUs (Intel Xeon)."]}}